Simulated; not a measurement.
{"material": "amorphous Zn₀.₈Si₀.₂O₁.₂ on GaN", "family": "amorphous insulators on GaN and silicon carbide", "design": {"channel": "GaN", "host": "Zn", "guest": "Si", "share": 0.2, "nitrogen": 0}, "what": "one periodic stack of amorphous Zn₀.₈Si₀.₂O₁.₂ and GaN(0001), with two interfaces", "formula": "Ga120Zn52H18N120O87Si13", "method": "Quenched from the melt with the learned potential PET-MAD, and partly relaxed in r²SCAN with the channel's inner planes held. The barriers use this stack's line-up, HSE06 edges for the channel, and dielectric-dependent PBE0 edges for the vibrating glass. The channel is two mirrored halves, whose backs are capped with hydrogen and face each other across a gap.", "check_against_measurements": {"summary": "Barriers for holes were compared with 18 photoemission values from three groups, mostly of simple oxides on GaN. A change of insulator within one group's values was 0.63 eV off, against 1.03 eV for predicting no change, but among the metal oxides alone it was hardly better than predicting no change. Barriers for electrons failed the same check (1.6 eV off, no better than no change), and oxynitrides, the interface's own dipole and the other properties are unchecked.", "properties": {"barrier for holes": {"bar": "missed, with an error in a change of 0.63 eV, where 0.5 was allowed and predicting no change gives 1.03", "least_change_taken_as_resolved": "0.65 eV"}}, "failed": {"barrier for electrons": "an error in a change of 1.63 eV, against a bar of 0.50 and 1.60 for predicting no change"}}, "known_limit": "Against 12 measured cases on GaN and SiC, ten of this method's conduction edges were within about 0.8 eV, as often high as low. MgO's was about 3 eV too low, and that of an oxide of Al and Ti 1.5 eV too high. So a change in the barrier for electrons between insulators was no better than predicting none.", "caveats": ["By our own rule, a cell is partly crystallised if its cations' strongest Bragg peak is over half a perfect crystal's. Glassy ones have 0.15 to 0.4 of it, and some lie between.", "The hybrid's gaps of these glasses can miss those of real films by about 2 eV either way. Silica's is 9.9 eV against a measured 8.9 (Afanas'ev and Stesmans, 2000), and MgO's barriers on GaN are 2.3 eV for holes and 0.1 for electrons, against a measured 1.2 and 2.8 (Supardan and colleagues, 2019)."], "against_photoemission": "This very pair wasn't compared. In the check's ZnO on GaN, the barrier for holes is 0.71 eV below one group's measured value. This design may miss by another amount.", "quench_ps": 14.4, "partly_crystallised": false, "strongest_bragg_peak_of_the_cations": 0.253, "barriers_ev": {"electrons": 0.223, "holes": 1.019}, "r2scan_gap_at_one_k_point_ev": 1.815, "largest_force_left_ev_angstrom": 0.078, "structure_from_learned_potential": {"lattice_angstrom": [[9.567, 5.524, 0.0], [-9.567, 5.524, 0.0], [0.0, 0.0, 48.659]], "sites_fractional": [["Ga", 1.0, 0.4931, 0.5756], ["Ga", 0.1675, 0.8302, 0.577], ["Ga", 0.995, 0.9994, 0.577], ["Ga", 0.1679, 0.3302, 0.5778], ["Ga", 0.3309, 0.6607, 0.5761], ["Ga", 0.3322, 0.164, 0.5757], ["Ga", 0.4982, 0.4976, 0.5758], ["Ga", 0.6686, 0.8327, 0.575], ["Ga", 0.4999, 0.999, 0.5755], ["Ga", 0.6675, 0.332, 0.5752], ["Ga", 0.8322, 0.6634, 0.576], ["Ga", 0.8347, 0.166, 0.5756], ["N", 0.1655, 0.6637, 0.5634], ["N", 0.3323, 0.997, 0.5633], ["N", 0.1641, 0.1623, 0.564], ["N", 0.3313, 0.4955, 0.5631], ["N", 0.4993, 0.8303, 0.5637], ["N", 0.4994, 0.3309, 0.563], ["N", 0.6659, 0.6649, 0.5631], ["N", 0.8319, 0.9983, 0.5624], ["N", 0.6664, 0.1647, 0.5628], ["N", 0.8349, 0.4983, 0.5629], ["N", 0.0005, 0.8338, 0.5646], ["N", 0.0029, 0.3294, 0.5627], ["Ga", 0.1666, 0.6664, 0.5233], ["Ga", 0.333, 0.9995, 0.5232], ["Ga", 0.166, 0.1663, 0.5235], ["Ga", 0.3325, 0.4989, 0.5232], ["Ga", 0.4998, 0.8329, 0.5232], ["Ga", 0.5, 0.3332, 0.523], ["Ga", 0.6665, 0.6663, 0.523], ["Ga", 0.8335, 0.0, 0.5227], ["Ga", 0.6668, 0.1665, 0.5229], ["Ga", 0.8339, 0.4999, 0.523], ["Ga", 0.0004, 0.8338, 0.5238], ["Ga", 0.0009, 0.3329, 0.523], ["N", 0.0, 0.5, 0.5101], ["N", 0.1667, 0.8333, 0.5101], ["N", 0.0, 0.0, 0.5101], ["N", 0.1667, 0.3333, 0.5101], ["N", 0.3333, 0.6667, 0.5101], ["N", 0.3333, 0.1667, 0.5101], ["N", 0.5, 0.5, 0.5101], ["N", 0.6667, 0.8333, 0.5101], ["N", 0.5, 0.0, 0.5101], ["N", 0.6667, 0.3333, 0.5101], ["N", 0.8333, 0.6667, 0.5101], ["N", 0.8333, 0.1667, 0.5101], ["Ga", 0.0, 0.5, 0.4699], ["Ga", 0.1667, 0.8333, 0.4699], ["Ga", 0.0, 0.0, 0.4699], ["Ga", 0.1667, 0.3333, 0.4699], ["Ga", 0.3333, 0.6667, 0.4699], ["Ga", 0.3333, 0.1667, 0.4699], ["Ga", 0.5, 0.5, 0.4699], ["Ga", 0.6667, 0.8333, 0.4699], ["Ga", 0.5, 0.0, 0.4699], ["Ga", 0.6667, 0.3333, 0.4699], ["Ga", 0.8333, 0.6667, 0.4699], ["Ga", 0.8333, 0.1667, 0.4699], ["N", 0.1667, 0.6667, 0.4567], ["N", 0.3333, 1.0, 0.4567], ["N", 0.1667, 0.1667, 0.4567], ["N", 0.3333, 0.5, 0.4567], ["N", 0.5, 0.8333, 0.4567], ["N", 0.5, 0.3333, 0.4567], ["N", 0.6667, 0.6667, 0.4567], ["N", 0.8333, 1.0, 0.4567], ["N", 0.6667, 0.1667, 0.4567], ["N", 0.8333, 0.5, 0.4567], ["N", 0.0, 0.8333, 0.4567], ["N", 1.0, 0.3333, 0.4567], ["Ga", 0.1667, 0.6667, 0.4165], ["Ga", 0.3333, 1.0, 0.4165], ["Ga", 0.1667, 0.1667, 0.4165], ["Ga", 0.3333, 0.5, 0.4165], ["Ga", 0.5, 0.8333, 0.4165], ["Ga", 0.5, 0.3333, 0.4165], ["Ga", 0.6667, 0.6667, 0.4165], ["Ga", 0.8333, 1.0, 0.4165], ["Ga", 0.6667, 0.1667, 0.4165], ["Ga", 0.8333, 0.5, 0.4165], ["Ga", 0.0, 0.8333, 0.4165], ["Ga", 1.0, 0.3333, 0.4165], ["N", 0.0, 0.5, 0.4033], ["N", 0.1667, 0.8333, 0.4033], ["N", 0.0, 0.0, 0.4033], ["N", 0.1667, 0.3333, 0.4033], ["N", 0.3333, 0.6667, 0.4033], ["N", 0.3333, 0.1667, 0.4033], ["N", 0.5, 0.5, 0.4033], ["N", 0.6667, 0.8333, 0.4033], ["N", 0.5, 0.0, 0.4033], ["N", 0.6667, 0.3333, 0.4033], ["N", 0.8333, 0.6667, 0.4033], ["N", 0.8333, 0.1667, 0.4033], ["Ga", 0.0, 0.5, 0.3631], ["Ga", 0.1667, 0.8333, 0.3631], ["Ga", 0.0, 0.0, 0.3631], ["Ga", 0.1667, 0.3333, 0.3631], ["Ga", 0.3333, 0.6667, 0.3631], ["Ga", 0.3333, 0.1667, 0.3631], ["Ga", 0.5, 0.5, 0.3631], ["Ga", 0.6667, 0.8333, 0.3631], ["Ga", 0.5, 0.0, 0.3631], ["Ga", 0.6667, 0.3333, 0.3631], ["Ga", 0.8333, 0.6667, 0.3631], ["Ga", 0.8333, 0.1667, 0.3631], ["N", 0.1667, 0.6667, 0.35], ["N", 0.3333, 1.0, 0.35], ["N", 0.1667, 0.1667, 0.35], ["N", 0.3333, 0.5, 0.35], ["N", 0.5, 0.8333, 0.35], ["N", 0.5, 0.3333, 0.35], ["N", 0.6667, 0.6667, 0.35], ["N", 0.8333, 1.0, 0.35], ["N", 0.6667, 0.1667, 0.35], ["N", 0.8333, 0.5, 0.35], ["N", 0.0, 0.8333, 0.35], ["N", 1.0, 0.3333, 0.35], ["H", 0.3333, 1.0, 0.329], ["H", 0.1667, 0.1667, 0.329], ["H", 0.3333, 0.5, 0.329], ["H", 0.5, 0.8333, 0.329], ["H", 0.6667, 0.6667, 0.329], ["H", 0.6667, 0.1667, 0.329], ["H", 0.8333, 0.5, 0.329], ["H", 0.0, 0.8333, 0.329], ["H", 1.0, 0.3333, 0.329], ["Ga", 0.0029, 0.5033, 0.9986], ["Ga", 0.1659, 0.8341, 0.9992], ["Ga", 0.0099, 0.008, 0.996], ["Ga", 0.169, 0.3378, 0.0008], ["Ga", 0.3378, 0.6709, 0.9998], ["Ga", 0.3391, 0.1708, 0.0012], ["Ga", 0.5071, 0.5088, 0.0014], ["Ga", 0.6708, 0.8412, 0.0001], ["Ga", 0.5012, 0.0036, 0.0024], ["Ga", 0.6706, 0.3347, 0.0015], ["Ga", 0.8334, 0.6728, 0.0009], ["Ga", 0.8359, 0.1688, 0.9981], ["N", 0.1681, 0.6682, 0.0126], ["N", 0.3316, 0.0008, 0.0136], ["N", 0.1721, 0.1707, 0.0126], ["N", 0.3381, 0.5045, 0.0134], ["N", 0.5023, 0.8376, 0.0138], ["N", 0.5048, 0.3398, 0.0138], ["N", 0.6691, 0.6742, 0.0141], ["N", 0.8422, 0.0057, 0.0123], ["N", 0.6713, 0.1679, 0.0141], ["N", 0.837, 0.5049, 0.0125], ["N", 0.0012, 0.8388, 0.0124], ["N", 0.0008, 0.337, 0.0127], ["Ga", 0.1666, 0.6667, 0.0528], ["Ga", 0.3325, 0.9995, 0.0536], ["Ga", 0.1664, 0.1663, 0.0529], ["Ga", 0.3339, 0.5007, 0.0534], ["Ga", 0.5005, 0.8335, 0.0535], ["Ga", 0.5005, 0.3342, 0.0537], ["Ga", 0.6671, 0.668, 0.0538], ["Ga", 0.8354, 0.0013, 0.0523], ["Ga", 0.6683, 0.1667, 0.0537], ["Ga", 0.8346, 0.5009, 0.053], ["Ga", 0.0005, 0.8353, 0.0526], ["Ga", 0.9994, 0.3336, 0.0528], ["N", 0.0, 0.5, 0.0665], ["N", 0.1667, 0.8333, 0.0665], ["N", 0.0, 0.0, 0.0665], ["N", 0.1667, 0.3333, 0.0665], ["N", 0.3333, 0.6667, 0.0665], ["N", 0.3333, 0.1667, 0.0665], ["N", 0.5, 0.5, 0.0665], ["N", 0.6667, 0.8333, 0.0665], ["N", 0.5, 0.0, 0.0665], ["N", 0.6667, 0.3333, 0.0665], ["N", 0.8333, 0.6667, 0.0665], ["N", 0.8333, 0.1667, 0.0665], ["Ga", 0.0, 0.5, 0.1067], ["Ga", 0.1667, 0.8333, 0.1067], ["Ga", 0.0, 0.0, 0.1067], ["Ga", 0.1667, 0.3333, 0.1067], ["Ga", 0.3333, 0.6667, 0.1067], ["Ga", 0.3333, 0.1667, 0.1067], ["Ga", 0.5, 0.5, 0.1067], ["Ga", 0.6667, 0.8333, 0.1067], ["Ga", 0.5, 0.0, 0.1067], ["Ga", 0.6667, 0.3333, 0.1067], ["Ga", 0.8333, 0.6667, 0.1067], ["Ga", 0.8333, 0.1667, 0.1067], ["N", 0.1667, 0.6667, 0.1199], ["N", 0.3333, 1.0, 0.1199], ["N", 0.1667, 0.1667, 0.1199], ["N", 0.3333, 0.5, 0.1199], ["N", 0.5, 0.8333, 0.1199], ["N", 0.5, 0.3333, 0.1199], ["N", 0.6667, 0.6667, 0.1199], ["N", 0.8333, 1.0, 0.1199], ["N", 0.6667, 0.1667, 0.1199], ["N", 0.8333, 0.5, 0.1199], ["N", 0.0, 0.8333, 0.1199], ["N", 1.0, 0.3333, 0.1199], ["Ga", 0.1667, 0.6667, 0.1601], ["Ga", 0.3333, 1.0, 0.1601], ["Ga", 0.1667, 0.1667, 0.1601], ["Ga", 0.3333, 0.5, 0.1601], ["Ga", 0.5, 0.8333, 0.1601], ["Ga", 0.5, 0.3333, 0.1601], ["Ga", 0.6667, 0.6667, 0.1601], ["Ga", 0.8333, 1.0, 0.1601], ["Ga", 0.6667, 0.1667, 0.1601], ["Ga", 0.8333, 0.5, 0.1601], ["Ga", 0.0, 0.8333, 0.1601], ["Ga", 1.0, 0.3333, 0.1601], ["N", 0.0, 0.5, 0.1733], ["N", 0.1667, 0.8333, 0.1733], ["N", 0.0, 0.0, 0.1733], ["N", 0.1667, 0.3333, 0.1733], ["N", 0.3333, 0.6667, 0.1733], ["N", 0.3333, 0.1667, 0.1733], ["N", 0.5, 0.5, 0.1733], ["N", 0.6667, 0.8333, 0.1733], ["N", 0.5, 0.0, 0.1733], ["N", 0.6667, 0.3333, 0.1733], ["N", 0.8333, 0.6667, 0.1733], ["N", 0.8333, 0.1667, 0.1733], ["Ga", 0.0, 0.5, 0.2135], ["Ga", 0.1667, 0.8333, 0.2135], ["Ga", 0.0, 0.0, 0.2135], ["Ga", 0.1667, 0.3333, 0.2135], ["Ga", 0.3333, 0.6667, 0.2135], ["Ga", 0.3333, 0.1667, 0.2135], ["Ga", 0.5, 0.5, 0.2135], ["Ga", 0.6667, 0.8333, 0.2135], ["Ga", 0.5, 0.0, 0.2135], ["Ga", 0.6667, 0.3333, 0.2135], ["Ga", 0.8333, 0.6667, 0.2135], ["Ga", 0.8333, 0.1667, 0.2135], ["N", 0.1667, 0.6667, 0.2267], ["N", 0.3333, 1.0, 0.2267], ["N", 0.1667, 0.1667, 0.2267], ["N", 0.3333, 0.5, 0.2267], ["N", 0.5, 0.8333, 0.2267], ["N", 0.5, 0.3333, 0.2267], ["N", 0.6667, 0.6667, 0.2267], ["N", 0.8333, 1.0, 0.2267], ["N", 0.6667, 0.1667, 0.2267], ["N", 0.8333, 0.5, 0.2267], ["N", 0.0, 0.8333, 0.2267], ["N", 1.0, 0.3333, 0.2267], ["H", 0.3333, 1.0, 0.2476], ["H", 0.1667, 0.1667, 0.2476], ["H", 0.3333, 0.5, 0.2476], ["H", 0.5, 0.8333, 0.2476], ["H", 0.6667, 0.6667, 0.2476], ["H", 0.6667, 0.1667, 0.2476], ["H", 0.8333, 0.5, 0.2476], ["H", 0.0, 0.8333, 0.2476], ["H", 1.0, 0.3333, 0.2476], ["O", 0.001, 0.5021, 0.7175], ["O", 0.5001, 0.251, 0.7653], ["Zn", 0.6313, 0.8255, 0.8974], ["O", 0.4119, 0.2131, 0.8179], ["O", 0.3366, 0.3083, 0.9139], ["O", 0.8346, 0.1635, 0.6132], ["O", 0.971, 0.714, 0.9188], ["Zn", 0.0046, 0.8028, 0.6372], ["Zn", 0.5196, 0.341, 0.9049], ["O", 0.9814, 0.9259, 0.7531], ["O", 0.2448, 0.0189, 0.7268], ["O", 0.1315, 0.9372, 0.7945], ["Zn", 0.997, 0.4396, 0.8891], ["O", 0.1779, 0.8263, 0.6154], ["O", 0.1352, 0.8171, 0.9626], ["Zn", 0.8603, 0.7737, 0.8985], ["Zn", 0.3452, 0.3607, 0.9509], ["Zn", 0.3376, 0.2426, 0.7846], ["O", 0.5355, 0.5123, 0.7234], ["O", 0.675, 0.7016, 0.9182], ["Zn", 0.3679, 0.94, 0.901], ["O", 0.0129, 0.2883, 0.6718], ["O", 0.7652, 0.0046, 0.658], ["O", 0.305, 0.3321, 0.6648], ["O", 0.6832, 0.4796, 0.9247], ["O", 0.5688, 0.2541, 0.7112], ["Zn", 0.0071, 0.6379, 0.6913], ["Zn", 0.5072, 0.8601, 0.9478], ["Zn", 0.6636, 0.1306, 0.9015], ["Si", 0.1301, 0.8207, 0.9298], ["O", 0.6332, 0.7799, 0.8585], ["Zn", 0.4915, 0.8255, 0.6282], ["O", 0.2278, 0.7603, 0.9171], ["O", 0.3454, 0.9584, 0.8629], ["O", 0.8244, 0.6535, 0.6137], ["O", 0.3665, 0.9195, 0.7963], ["Zn", 0.3887, 0.5793, 0.794], ["O", 0.6456, 0.1763, 0.863], ["O", 0.5357, 0.6286, 0.662], ["Si", 0.1524, 0.3131, 0.756], ["Zn", 0.8434, 0.996, 0.9471], ["Zn", 0.497, 0.3295, 0.6291], ["Si", 0.6558, 0.9846, 0.7335], ["O", 0.2716, 0.395, 0.7796], ["O", 0.129, 0.4483, 0.9134], ["Zn", 0.5327, 0.8998, 0.7879], ["Si", 0.512, 0.171, 0.9526], ["O", 0.1322, 0.9836, 0.658], ["Zn", 0.3213, 0.7672, 0.7447], ["O", 0.461, 0.8392, 0.6667], ["O", 0.8375, 0.8251, 0.6543], ["Zn", 0.1582, 0.1157, 0.9245], ["O", 0.8047, 0.4624, 0.7541], ["O", 0.1819, 0.3667, 0.7245], ["O", 0.7686, 0.1422, 0.7221], ["Zn", 0.1521, 0.2453, 0.6902], ["Si", 0.5717, 0.2406, 0.6784], ["O", 0.4954, 0.4924, 0.6136], ["Zn", 0.1184, 0.4578, 0.6971], ["Zn", 0.2009, 0.6035, 0.9395], ["O", 0.5212, 0.5232, 0.9618], ["Zn", 0.8336, 0.8853, 0.8418], ["Zn", 0.6652, 0.6393, 0.6344], ["Zn", 0.3371, 0.8305, 0.8379], ["O", 0.1999, 0.9733, 0.9155], ["O", 0.501, 0.9983, 0.6142], ["O", 0.8487, 0.1692, 0.9601], ["Zn", 0.1855, 0.1652, 0.6379], ["Zn", 0.0093, 0.3222, 0.9446], ["O", 0.8439, 0.9684, 0.9052], ["O", 0.8729, 0.0739, 0.8553], ["O", 0.9982, 0.4724, 0.6133], ["O", 0.3567, 0.6908, 0.9627], ["O", 0.545, 0.9283, 0.9096], ["Si", 0.9235, 0.116, 0.8877], ["O", 0.7042, 0.2291, 0.6664], ["Zn", 0.8705, 0.5415, 0.9422], ["Zn", 0.7974, 0.5222, 0.7912], ["Zn", 0.4471, 0.1072, 0.7378], ["O", 0.6547, 0.3007, 0.9644], ["Zn", 0.5109, 0.6645, 0.733], ["Zn", 0.9657, 0.6596, 0.7447], ["Si", 0.9678, 0.8811, 0.7854], ["Si", 0.6628, 0.5951, 0.9423], ["Si", 0.8227, 0.9411, 0.6345], ["O", 0.1794, 0.176, 0.756], ["O", 0.1817, 0.3547, 0.9634], ["O", 0.6804, 0.8423, 0.6146], ["Si", 0.3227, 0.7276, 0.6834], ["O", 0.5873, 0.3846, 0.6647], ["O", 0.7007, 0.9616, 0.7637], ["O", 0.9254, 0.5074, 0.8641], ["O", 0.35, 0.6752, 0.7126], ["O", 0.9916, 0.2679, 0.7651], ["O", 0.3795, 0.553, 0.87], ["O", 0.172, 0.3221, 0.6161], ["Si", 0.4845, 0.6519, 0.8468], ["O", 0.8685, 0.2228, 0.8982], ["O", 0.9661, 0.0061, 0.6156], ["O", 0.3326, 0.6561, 0.6142], ["O", 0.7969, 0.6534, 0.9634], ["O", 0.2314, 0.5814, 0.6651], ["O", 0.3351, 0.1628, 0.614], ["O", 0.0482, 0.0651, 0.7077], ["O", 0.6514, 0.8577, 0.7154], ["Si", 0.1965, 0.8314, 0.7934], ["Zn", 0.6727, 0.1569, 0.6293], ["O", 0.6974, 0.3952, 0.8175], ["Zn", 0.0012, 0.694, 0.849], ["O", 0.519, 0.1654, 0.919], ["O", 0.4958, 0.9628, 0.7361], ["O", 0.0891, 0.1873, 0.8924], ["Zn", 0.5257, 0.4076, 0.8306], ["Zn", 0.624, 0.8157, 0.6778], ["O", 0.8962, 0.9536, 0.8032], ["Zn", 0.9511, 0.8826, 0.6883], ["Zn", 0.5762, 0.207, 0.7989], ["Zn", 0.7345, 0.3813, 0.8575], ["O", 0.4438, 0.7161, 0.7662], ["O", 0.6694, 0.8587, 0.9628], ["O", 0.4897, 0.0212, 0.9641], ["Zn", 0.7344, 0.1085, 0.8406], ["O", 0.9048, 0.7837, 0.8603], ["Zn", 0.8791, 0.3398, 0.74], ["O", 0.5441, 0.3463, 0.8666], ["Zn", 0.3328, 0.9995, 0.6326], ["O", 0.4183, 0.7247, 0.8261], ["O", 0.1575, 0.7473, 0.7637], ["O", 0.0009, 0.4985, 0.9595], ["O", 0.4274, 0.1043, 0.6671], ["O", 0.6697, 0.3295, 0.6135], ["Zn", 0.2548, 0.3973, 0.8925], ["Zn", 0.8236, 0.1654, 0.6838], ["O", 0.8896, 0.7133, 0.7846], ["O", 0.2198, 0.7905, 0.6881], ["O", 0.3783, 0.1901, 0.9629], ["Si", 0.1137, 0.0388, 0.7355], ["Zn", 0.8528, 0.0965, 0.7848], ["Zn", 0.002, 0.3102, 0.632], ["Zn", 0.4843, 0.4628, 0.686], ["Zn", 0.3396, 0.4977, 0.6389], ["Zn", 0.1499, 0.639, 0.6328], ["O", 0.9805, 0.6258, 0.6531], ["O", 0.5124, 0.5648, 0.822], ["O", 0.0255, 0.0291, 0.9579], ["O", 0.6772, 0.0997, 0.8039], ["Zn", 0.8341, 0.4865, 0.6309], ["O", 0.9451, 0.7435, 0.7114], ["Zn", 0.4467, 0.147, 0.8538], ["Zn", 0.253, 0.9797, 0.6876], ["Zn", 0.6183, 0.4108, 0.7386], ["O", 0.1387, 0.7314, 0.8209]]}, "structure_after_r2scan": {"lattice_angstrom": [[9.567, 5.524, 0.0], [-9.567, 5.524, 0.0], [0.0, 0.0, 48.659]], "sites_fractional": [["Ga", 0.9994, 0.4934, 0.5757], ["Ga", 0.1663, 0.8307, 0.5774], ["Ga", 0.9933, 0.999, 0.5773], ["Ga", 0.1667, 0.33, 0.5782], ["Ga", 0.3298, 0.6608, 0.5765], ["Ga", 0.3309, 0.1641, 0.5761], ["Ga", 0.497, 0.4979, 0.576], ["Ga", 0.6669, 0.8329, 0.5752], ["Ga", 0.4989, 0.9992, 0.5757], ["Ga", 0.6669, 0.3321, 0.5754], ["Ga", 0.8304, 0.6634, 0.576], ["Ga", 0.8337, 0.1661, 0.576], ["N", 0.1648, 0.6645, 0.5635], ["N", 0.3314, 0.9975, 0.5635], ["N", 0.1628, 0.1622, 0.5642], ["N", 0.3301, 0.4957, 0.5632], ["N", 0.4981, 0.8305, 0.5638], ["N", 0.4985, 0.331, 0.5632], ["N", 0.6645, 0.6653, 0.5631], ["N", 0.8308, 0.9985, 0.5626], ["N", 0.6657, 0.1648, 0.563], ["N", 0.8342, 0.4986, 0.563], ["N", 0.9993, 0.8338, 0.5647], ["N", 0.002, 0.3293, 0.5629], ["Ga", 0.1665, 0.6666, 0.5234], ["Ga", 0.3329, 0.9996, 0.5233], ["Ga", 0.1658, 0.1664, 0.5237], ["Ga", 0.3324, 0.499, 0.5233], ["Ga", 0.4996, 0.8328, 0.5233], ["Ga", 0.4998, 0.3331, 0.5231], ["Ga", 0.6663, 0.6664, 0.5231], ["Ga", 0.8334, 0.0002, 0.5229], ["Ga", 0.6668, 0.1665, 0.523], ["Ga", 0.8338, 0.4999, 0.523], ["Ga", 0.0003, 0.8339, 0.5239], ["Ga", 0.0009, 0.3328, 0.5232], ["N", 0.0, 0.5, 0.5101], ["N", 0.1667, 0.8333, 0.5101], ["N", 0.0, 0.0, 0.5101], ["N", 0.1667, 0.3333, 0.5101], ["N", 0.3333, 0.6667, 0.5101], ["N", 0.3333, 0.1667, 0.5101], ["N", 0.5, 0.5, 0.5101], ["N", 0.6667, 0.8333, 0.5101], ["N", 0.5, 0.0, 0.5101], ["N", 0.6667, 0.3333, 0.5101], ["N", 0.8333, 0.6667, 0.5101], ["N", 0.8333, 0.1667, 0.5101], ["Ga", 0.0, 0.5, 0.4699], ["Ga", 0.1667, 0.8333, 0.4699], ["Ga", 0.0, 0.0, 0.4699], ["Ga", 0.1667, 0.3333, 0.4699], ["Ga", 0.3333, 0.6667, 0.4699], ["Ga", 0.3333, 0.1667, 0.4699], ["Ga", 0.5, 0.5, 0.4699], ["Ga", 0.6667, 0.8333, 0.4699], ["Ga", 0.5, 0.0, 0.4699], ["Ga", 0.6667, 0.3333, 0.4699], ["Ga", 0.8333, 0.6667, 0.4699], ["Ga", 0.8333, 0.1667, 0.4699], ["N", 0.1667, 0.6667, 0.4567], ["N", 0.3333, 1.0, 0.4567], ["N", 0.1667, 0.1667, 0.4567], ["N", 0.3333, 0.5, 0.4567], ["N", 0.5, 0.8333, 0.4567], ["N", 0.5, 0.3333, 0.4567], ["N", 0.6667, 0.6667, 0.4567], ["N", 0.8333, 1.0, 0.4567], ["N", 0.6667, 0.1667, 0.4567], ["N", 0.8333, 0.5, 0.4567], ["N", 0.0, 0.8333, 0.4567], ["N", 1.0, 0.3333, 0.4567], ["Ga", 0.1667, 0.6667, 0.4165], ["Ga", 0.3333, 1.0, 0.4165], ["Ga", 0.1667, 0.1667, 0.4165], ["Ga", 0.3333, 0.5, 0.4165], ["Ga", 0.5, 0.8333, 0.4165], ["Ga", 0.5, 0.3333, 0.4165], ["Ga", 0.6667, 0.6667, 0.4165], ["Ga", 0.8333, 1.0, 0.4165], ["Ga", 0.6667, 0.1667, 0.4165], ["Ga", 0.8333, 0.5, 0.4165], ["Ga", 0.0, 0.8333, 0.4165], ["Ga", 1.0, 0.3333, 0.4165], ["N", 0.0, 0.5, 0.4033], ["N", 0.1667, 0.8333, 0.4033], ["N", 0.0, 0.0, 0.4033], ["N", 0.1667, 0.3333, 0.4033], ["N", 0.3333, 0.6667, 0.4033], ["N", 0.3333, 0.1667, 0.4033], ["N", 0.5, 0.5, 0.4033], ["N", 0.6667, 0.8333, 0.4033], ["N", 0.5, 0.0, 0.4033], ["N", 0.6667, 0.3333, 0.4033], ["N", 0.8333, 0.6667, 0.4033], ["N", 0.8333, 0.1667, 0.4033], ["Ga", 0.0, 0.5, 0.3631], ["Ga", 0.1667, 0.8333, 0.3631], ["Ga", 0.0, 0.0, 0.3631], ["Ga", 0.1667, 0.3333, 0.3631], ["Ga", 0.3333, 0.6667, 0.3631], ["Ga", 0.3333, 0.1667, 0.3631], ["Ga", 0.5, 0.5, 0.3631], ["Ga", 0.6667, 0.8333, 0.3631], ["Ga", 0.5, 0.0, 0.3631], ["Ga", 0.6667, 0.3333, 0.3631], ["Ga", 0.8333, 0.6667, 0.3631], ["Ga", 0.8333, 0.1667, 0.3631], ["N", 0.1667, 0.6667, 0.35], ["N", 0.3333, 1.0, 0.35], ["N", 0.1667, 0.1667, 0.35], ["N", 0.3333, 0.5, 0.35], ["N", 0.5, 0.8333, 0.35], ["N", 0.5, 0.3333, 0.35], ["N", 0.6667, 0.6667, 0.35], ["N", 0.8333, 1.0, 0.35], ["N", 0.6667, 0.1667, 0.35], ["N", 0.8333, 0.5, 0.35], ["N", 0.0, 0.8333, 0.35], ["N", 1.0, 0.3333, 0.35], ["H", 0.3333, 1.0, 0.329], ["H", 0.1667, 0.1667, 0.329], ["H", 0.3333, 0.5, 0.329], ["H", 0.5, 0.8333, 0.329], ["H", 0.6667, 0.6667, 0.329], ["H", 0.6667, 0.1667, 0.329], ["H", 0.8333, 0.5, 0.329], ["H", 0.0, 0.8333, 0.329], ["H", 1.0, 0.3333, 0.329], ["Ga", 0.0009, 0.5018, 0.9986], ["Ga", 0.164, 0.8321, 0.9992], ["Ga", 0.008, 0.0066, 0.9962], ["Ga", 0.1675, 0.3368, 0.0011], ["Ga", 0.3358, 0.6692, 0.9999], ["Ga", 0.3377, 0.1691, 0.0014], ["Ga", 0.5054, 0.5071, 0.0016], ["Ga", 0.6691, 0.8397, 0.0004], ["Ga", 0.5, 0.0023, 0.0026], ["Ga", 0.6688, 0.3331, 0.0016], ["Ga", 0.8314, 0.671, 0.0007], ["Ga", 0.8345, 0.167, 0.9985], ["N", 0.1666, 0.6668, 0.0127], ["N", 0.3299, 0.9988, 0.0136], ["N", 0.1708, 0.1694, 0.0126], ["N", 0.337, 0.5035, 0.0135], ["N", 0.5008, 0.8362, 0.0138], ["N", 0.5036, 0.3386, 0.0139], ["N", 0.6677, 0.6728, 0.0141], ["N", 0.8409, 0.0042, 0.0124], ["N", 0.6701, 0.1668, 0.0142], ["N", 0.8353, 0.5036, 0.0125], ["N", 0.9996, 0.8373, 0.0122], ["N", 0.9993, 0.3358, 0.0129], ["Ga", 0.1664, 0.6665, 0.0528], ["Ga", 0.3321, 0.9992, 0.0536], ["Ga", 0.1662, 0.1661, 0.0529], ["Ga", 0.3338, 0.5006, 0.0534], ["Ga", 0.5002, 0.8333, 0.0536], ["Ga", 0.5004, 0.3341, 0.0537], ["Ga", 0.667, 0.6679, 0.0538], ["Ga", 0.8353, 0.0011, 0.0524], ["Ga", 0.6681, 0.1665, 0.0537], ["Ga", 0.8344, 0.5008, 0.053], ["Ga", 0.0001, 0.835, 0.0525], ["Ga", 0.9992, 0.3335, 0.0529], ["N", 0.0, 0.5, 0.0665], ["N", 0.1667, 0.8333, 0.0665], ["N", 0.0, 0.0, 0.0665], ["N", 0.1667, 0.3333, 0.0665], ["N", 0.3333, 0.6667, 0.0665], ["N", 0.3333, 0.1667, 0.0665], ["N", 0.5, 0.5, 0.0665], ["N", 0.6667, 0.8333, 0.0665], ["N", 0.5, 0.0, 0.0665], ["N", 0.6667, 0.3333, 0.0665], ["N", 0.8333, 0.6667, 0.0665], ["N", 0.8333, 0.1667, 0.0665], ["Ga", 0.0, 0.5, 0.1067], ["Ga", 0.1667, 0.8333, 0.1067], ["Ga", 0.0, 0.0, 0.1067], ["Ga", 0.1667, 0.3333, 0.1067], ["Ga", 0.3333, 0.6667, 0.1067], ["Ga", 0.3333, 0.1667, 0.1067], ["Ga", 0.5, 0.5, 0.1067], ["Ga", 0.6667, 0.8333, 0.1067], ["Ga", 0.5, 0.0, 0.1067], ["Ga", 0.6667, 0.3333, 0.1067], ["Ga", 0.8333, 0.6667, 0.1067], ["Ga", 0.8333, 0.1667, 0.1067], ["N", 0.1667, 0.6667, 0.1199], ["N", 0.3333, 1.0, 0.1199], ["N", 0.1667, 0.1667, 0.1199], ["N", 0.3333, 0.5, 0.1199], ["N", 0.5, 0.8333, 0.1199], ["N", 0.5, 0.3333, 0.1199], ["N", 0.6667, 0.6667, 0.1199], ["N", 0.8333, 1.0, 0.1199], ["N", 0.6667, 0.1667, 0.1199], ["N", 0.8333, 0.5, 0.1199], ["N", 0.0, 0.8333, 0.1199], ["N", 1.0, 0.3333, 0.1199], ["Ga", 0.1667, 0.6667, 0.1601], ["Ga", 0.3333, 1.0, 0.1601], ["Ga", 0.1667, 0.1667, 0.1601], ["Ga", 0.3333, 0.5, 0.1601], ["Ga", 0.5, 0.8333, 0.1601], ["Ga", 0.5, 0.3333, 0.1601], ["Ga", 0.6667, 0.6667, 0.1601], ["Ga", 0.8333, 1.0, 0.1601], ["Ga", 0.6667, 0.1667, 0.1601], ["Ga", 0.8333, 0.5, 0.1601], ["Ga", 0.0, 0.8333, 0.1601], ["Ga", 1.0, 0.3333, 0.1601], ["N", 0.0, 0.5, 0.1733], ["N", 0.1667, 0.8333, 0.1733], ["N", 0.0, 0.0, 0.1733], ["N", 0.1667, 0.3333, 0.1733], ["N", 0.3333, 0.6667, 0.1733], ["N", 0.3333, 0.1667, 0.1733], ["N", 0.5, 0.5, 0.1733], ["N", 0.6667, 0.8333, 0.1733], ["N", 0.5, 0.0, 0.1733], ["N", 0.6667, 0.3333, 0.1733], ["N", 0.8333, 0.6667, 0.1733], ["N", 0.8333, 0.1667, 0.1733], ["Ga", 0.0, 0.5, 0.2135], ["Ga", 0.1667, 0.8333, 0.2135], ["Ga", 0.0, 0.0, 0.2135], ["Ga", 0.1667, 0.3333, 0.2135], ["Ga", 0.3333, 0.6667, 0.2135], ["Ga", 0.3333, 0.1667, 0.2135], ["Ga", 0.5, 0.5, 0.2135], ["Ga", 0.6667, 0.8333, 0.2135], ["Ga", 0.5, 0.0, 0.2135], ["Ga", 0.6667, 0.3333, 0.2135], ["Ga", 0.8333, 0.6667, 0.2135], ["Ga", 0.8333, 0.1667, 0.2135], ["N", 0.1667, 0.6667, 0.2267], ["N", 0.3333, 1.0, 0.2267], ["N", 0.1667, 0.1667, 0.2267], ["N", 0.3333, 0.5, 0.2267], ["N", 0.5, 0.8333, 0.2267], ["N", 0.5, 0.3333, 0.2267], ["N", 0.6667, 0.6667, 0.2267], ["N", 0.8333, 1.0, 0.2267], ["N", 0.6667, 0.1667, 0.2267], ["N", 0.8333, 0.5, 0.2267], ["N", 0.0, 0.8333, 0.2267], ["N", 1.0, 0.3333, 0.2267], ["H", 0.3333, 1.0, 0.2476], ["H", 0.1667, 0.1667, 0.2476], ["H", 0.3333, 0.5, 0.2476], ["H", 0.5, 0.8333, 0.2476], ["H", 0.6667, 0.6667, 0.2476], ["H", 0.6667, 0.1667, 0.2476], ["H", 0.8333, 0.5, 0.2476], ["H", 0.0, 0.8333, 0.2476], ["H", 1.0, 0.3333, 0.2476], ["O", 0.9833, 0.4951, 0.7171], ["O", 0.4823, 0.2455, 0.7659], ["Zn", 0.6178, 0.8133, 0.897], ["O", 0.3931, 0.2048, 0.8185], ["O", 0.3236, 0.2946, 0.9146], ["O", 0.8331, 0.1648, 0.6136], ["O", 0.9613, 0.7077, 0.9189], ["Zn", 0.0007, 0.8053, 0.6374], ["Zn", 0.5091, 0.3331, 0.9052], ["O", 0.9626, 0.9218, 0.7529], ["O", 0.228, 0.0149, 0.7273], ["O", 0.1067, 0.9217, 0.7945], ["Zn", 0.9845, 0.4264, 0.8894], ["O", 0.1754, 0.829, 0.6158], ["O", 0.1285, 0.8067, 0.9627], ["Zn", 0.8495, 0.7661, 0.8987], ["Zn", 0.3398, 0.3537, 0.9512], ["Zn", 0.3208, 0.2386, 0.7855], ["O", 0.5267, 0.513, 0.724], ["O", 0.6645, 0.694, 0.9184], ["Zn", 0.3566, 0.9247, 0.9004], ["O", 0.0054, 0.2889, 0.6724], ["O", 0.761, 0.0032, 0.6583], ["O", 0.2961, 0.3325, 0.6662], ["O", 0.6749, 0.4728, 0.9246], ["O", 0.5524, 0.2486, 0.7116], ["Zn", 0.9958, 0.635, 0.6914], ["Zn", 0.5025, 0.8548, 0.948], ["Zn", 0.6517, 0.1199, 0.9013], ["Si", 0.1214, 0.8107, 0.9298], ["O", 0.6111, 0.7752, 0.8575], ["Zn", 0.4871, 0.8257, 0.6287], ["O", 0.2147, 0.7464, 0.9167], ["O", 0.3267, 0.9445, 0.8628], ["O", 0.8208, 0.654, 0.6136], ["O", 0.3411, 0.9019, 0.797], ["Zn", 0.3652, 0.5741, 0.7955], ["O", 0.6276, 0.16, 0.8629], ["O", 0.5291, 0.6266, 0.6621], ["Si", 0.1348, 0.3079, 0.7571], ["Zn", 0.8374, 0.9901, 0.9468], ["Zn", 0.4979, 0.3318, 0.6288], ["Si", 0.6418, 0.9814, 0.7333], ["O", 0.2523, 0.3889, 0.7809], ["O", 0.1179, 0.4366, 0.9134], ["Zn", 0.5138, 0.9037, 0.7851], ["Si", 0.5093, 0.1672, 0.9527], ["O", 0.1209, 0.9849, 0.6588], ["Zn", 0.2997, 0.7546, 0.7452], ["O", 0.4535, 0.8379, 0.6671], ["O", 0.8288, 0.8211, 0.6543], ["Zn", 0.1502, 0.1056, 0.9244], ["O", 0.7872, 0.4531, 0.7547], ["O", 0.1659, 0.3631, 0.7256], ["O", 0.7537, 0.1387, 0.7219], ["Zn", 0.1421, 0.2451, 0.6913], ["Si", 0.5603, 0.2363, 0.6788], ["O", 0.4931, 0.4928, 0.6137], ["Zn", 0.1114, 0.4604, 0.698], ["Zn", 0.1947, 0.5939, 0.9396], ["O", 0.5153, 0.5165, 0.9621], ["Zn", 0.8123, 0.8705, 0.8415], ["Zn", 0.6614, 0.6395, 0.6347], ["Zn", 0.3118, 0.814, 0.8377], ["O", 0.1947, 0.9645, 0.916], ["O", 0.4994, 0.9992, 0.6143], ["O", 0.8449, 0.1633, 0.9607], ["Zn", 0.1874, 0.1694, 0.6391], ["Zn", 0.0037, 0.315, 0.9449], ["O", 0.8325, 0.9577, 0.905], ["O", 0.8562, 0.0607, 0.8551], ["O", 0.9975, 0.4738, 0.6134], ["O", 0.3507, 0.6857, 0.9627], ["O", 0.533, 0.9178, 0.9096], ["Si", 0.9104, 0.1045, 0.8872], ["O", 0.692, 0.2233, 0.6671], ["Zn", 0.8629, 0.533, 0.9421], ["Zn", 0.7799, 0.5151, 0.7918], ["Zn", 0.4301, 0.1024, 0.7383], ["O", 0.6516, 0.2977, 0.9646], ["Zn", 0.4994, 0.6629, 0.7343], ["Zn", 0.9415, 0.651, 0.7445], ["Si", 0.9453, 0.8706, 0.7848], ["Si", 0.6556, 0.5884, 0.9424], ["Si", 0.8174, 0.9396, 0.6346], ["O", 0.1617, 0.1705, 0.7569], ["O", 0.1778, 0.3519, 0.9637], ["O", 0.6754, 0.843, 0.6146], ["Si", 0.3135, 0.7271, 0.6835], ["O", 0.5777, 0.3809, 0.6652], ["O", 0.6873, 0.956, 0.7632], ["O", 0.9083, 0.4928, 0.865], ["O", 0.3348, 0.6704, 0.7129], ["O", 0.9734, 0.2618, 0.7657], ["O", 0.3774, 0.5369, 0.8726], ["O", 0.1704, 0.3226, 0.6165], ["Si", 0.464, 0.6368, 0.8477], ["O", 0.856, 0.2109, 0.8982], ["O", 0.9602, 0.0023, 0.6157], ["O", 0.3293, 0.6567, 0.6145], ["O", 0.7899, 0.6465, 0.9634], ["O", 0.2242, 0.581, 0.6652], ["O", 0.3335, 0.1637, 0.6144], ["O", 0.0326, 0.0638, 0.7082], ["O", 0.6351, 0.8536, 0.7153], ["Si", 0.1712, 0.8158, 0.7934], ["Zn", 0.6715, 0.158, 0.6298], ["O", 0.6818, 0.3883, 0.8181], ["Zn", 0.9768, 0.6759, 0.8492], ["O", 0.5148, 0.1612, 0.9193], ["O", 0.4818, 0.9591, 0.7377], ["O", 0.0763, 0.175, 0.8917], ["Zn", 0.5081, 0.3993, 0.832], ["Zn", 0.6168, 0.8135, 0.6777], ["O", 0.8739, 0.9416, 0.8031], ["Zn", 0.9424, 0.8825, 0.6884], ["Zn", 0.5598, 0.2024, 0.7996], ["Zn", 0.7187, 0.3644, 0.8576], ["O", 0.4258, 0.7102, 0.767], ["O", 0.6646, 0.8538, 0.9632], ["O", 0.4889, 0.0183, 0.9644], ["Zn", 0.7118, 0.0878, 0.8404], ["O", 0.8825, 0.7685, 0.8602], ["Zn", 0.8622, 0.3341, 0.74], ["O", 0.5294, 0.3327, 0.8669], ["Zn", 0.3326, 0.0003, 0.6327], ["O", 0.3735, 0.6888, 0.829], ["O", 0.1346, 0.7344, 0.7635], ["O", 0.9943, 0.4915, 0.9596], ["O", 0.4157, 0.1, 0.6676], ["O", 0.6692, 0.3306, 0.6137], ["Zn", 0.2396, 0.3799, 0.8925], ["Zn", 0.8163, 0.1641, 0.6841], ["O", 0.863, 0.7026, 0.7825], ["O", 0.2107, 0.7902, 0.6878], ["O", 0.3756, 0.1854, 0.9633], ["Si", 0.097, 0.0352, 0.7359], ["Zn", 0.8364, 0.0884, 0.7848], ["Zn", 0.0007, 0.3114, 0.6327], ["Zn", 0.4787, 0.4624, 0.6867], ["Zn", 0.3354, 0.499, 0.6398], ["Zn", 0.1463, 0.6411, 0.6331], ["O", 0.9757, 0.6273, 0.653], ["O", 0.4972, 0.5566, 0.8223], ["O", 0.0208, 0.0252, 0.958], ["O", 0.6554, 0.0894, 0.8038], ["Zn", 0.834, 0.4892, 0.6302], ["O", 0.9304, 0.7392, 0.711], ["Zn", 0.428, 0.1339, 0.8541], ["Zn", 0.2412, 0.9784, 0.6881], ["Zn", 0.6009, 0.4042, 0.7395], ["O", 0.1106, 0.714, 0.8205]]}, "definitions": "The barrier for holes is the channel's valence edge less the insulator's, and that for electrons is the insulator's conduction edge less the channel's. By our own rule, the glass's valence edge passes over one filled level for every 20 anions, which in oxides usually puts it 0.2 to 0.7 eV under the highest, and with nitrogen can put it further. Its conduction edge passes over up to as many empty levels that are spread over fewer than ten atoms.", "run_times": ["r²SCAN and HSE06 on the channel's crystal (4 atoms): 11 s on 16 vCPUs (Intel Xeon).", "melt, quench and vibrations of the glass with PET-MAD, 6 runs (132 atoms): 2,754 to 3,947 s each on 4 vCPUs (AMD EPYC).", "r²SCAN relaxation of the glass in the DFT code, 6 runs (132 atoms): 155 to 936 s each on 16 vCPUs (AMD EPYC, Intel Xeon).", "levels of the glass in the DFT code, once with HSE06 and twice with dielectric-dependent PBE0, 6 runs (132 atoms): 481 to 1,036 s each on 16 vCPUs (AMD EPYC, Intel Xeon).", "melt and quench of the insulator on the channel with PET-MAD, 10 runs (320 atoms): 1,332 to 3,681 s each on 16 vCPUs (AMD EPYC).", "r²SCAN relaxation of the stack in the DFT code, 10 runs (410 atoms): 461 to 967 s each on 16 vCPUs (AMD EPYC, Intel Xeon)."]}